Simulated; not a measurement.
{"formula": "ZnMoO4", "space_group": "P2/c", "property": "Raman spectrum", "method": {"name": "harmonic modes at Γ, from force constants, Born charges and Raman tensors by perturbation theory in r²SCAN, with Placzek's formula for a powder's areas at 532 nm and 300 K, off resonance", "program": "The DFT code, with our own scripts for the modes, their symmetries and their areas", "known_error": "In our tests on 40 insulators, half of 110 measured Raman lines were met within 1.4%, and nine in ten within 7%; the line of largest area was the one that is measured strongest in 8 of 10 crystals (whose spectra we took from memory), and no efficiency was set against a measured one."}, "notes": ["Strongest means of largest area. Widths aren't calculated, and a narrow line may stand taller.", "Only a few kinds of bond are examined in naming a mode's motion, so it may also stretch others.", "The remaining notes are on the crystal's structure and ground state.", "The gap in r²SCAN is typically 20 to 30% too narrow, by our tests."], "caution": "Some of these results are doubtful; see the notes after them.", "values": {"lines_allowed_by_symmetry": 18, "strongest_line_cm-1": 879, "strongest_line_percent_of_area": 39, "strongest_line_efficiency_1e-9_per_cm_per_sr": 1900, "total_efficiency_1e-9_per_cm_per_sr": 4900, "lines": [{"frequency_cm-1": 91, "symmetry": "Bg", "area_percent_of_strongest": 26, "kinetic_energy_and_motion": "Mo 58%, Zn 30%"}, {"frequency_cm-1": 128, "symmetry": "Ag", "area_percent_of_strongest": 17, "kinetic_energy_and_motion": "Zn 83%"}, {"frequency_cm-1": 149, "symmetry": "Bg", "area_percent_of_strongest": "<1", "kinetic_energy_and_motion": "Zn 82%"}, {"frequency_cm-1": 178, "symmetry": "Bg", "area_percent_of_strongest": 5, "kinetic_energy_and_motion": "Zn 64%, Mo 23%"}, {"frequency_cm-1": 197, "symmetry": "Bg", "area_percent_of_strongest": "<1", "kinetic_energy_and_motion": "O 80%, Mo 19%"}, {"frequency_cm-1": 217, "symmetry": "Ag", "area_percent_of_strongest": 2, "kinetic_energy_and_motion": "Mo 60%, O 26%"}, {"frequency_cm-1": 266, "symmetry": "Ag", "area_percent_of_strongest": 4, "kinetic_energy_and_motion": "O 93%"}, {"frequency_cm-1": 312, "symmetry": "Bg", "area_percent_of_strongest": 2, "kinetic_energy_and_motion": "O 89%"}, {"frequency_cm-1": 314, "symmetry": "Bg", "area_percent_of_strongest": 1, "kinetic_energy_and_motion": "O 50%, Mo 37%"}, {"frequency_cm-1": 339, "symmetry": "Ag", "area_percent_of_strongest": 20, "kinetic_energy_and_motion": "O 96%"}, {"frequency_cm-1": 367, "symmetry": "Bg", "area_percent_of_strongest": 5, "kinetic_energy_and_motion": "O 76%, Mo 21%"}, {"frequency_cm-1": 398, "symmetry": "Ag", "area_percent_of_strongest": 8, "kinetic_energy_and_motion": "O 96%"}, {"frequency_cm-1": 494, "symmetry": "Bg", "area_percent_of_strongest": 7, "kinetic_energy_and_motion": "O 94%"}, {"frequency_cm-1": 522, "symmetry": "Ag", "area_percent_of_strongest": 24, "kinetic_energy_and_motion": "O 99%"}, {"frequency_cm-1": 652, "symmetry": "Bg", "area_percent_of_strongest": 6, "kinetic_energy_and_motion": "O 95%; stretches Mo–O"}, {"frequency_cm-1": 702, "symmetry": "Ag", "area_percent_of_strongest": 22, "kinetic_energy_and_motion": "O 93%; stretches Mo–O"}, {"frequency_cm-1": 778, "symmetry": "Bg", "area_percent_of_strongest": 7, "kinetic_energy_and_motion": "O 82%, Mo 17%; stretches Mo–O"}, {"frequency_cm-1": 879, "symmetry": "Ag", "area_percent_of_strongest": 100, "kinetic_energy_and_motion": "O 93%; stretches Mo–O"}], "optical_modes_by_where_symmetry_allows_them": {"Raman": "8Ag + 10Bg", "infrared": "7Au + 8Bu"}, "mean_electronic_permittivity": 5.47}, "structure": {"cell": {"a": 4.677, "b": 5.742, "c": 4.869, "beta": 90.12}, "sites": [["Zn", "2e", 0, 0.1873, 0.25], ["Mo", "2f", 0.5, 0.6898, 0.25], ["O", "4g", 0.2444, 0.1233, 0.5942], ["O", "4g", 0.2825, 0.3945, 0.0598]], "relaxed_in": "r²SCAN", "starting_structure": "a calculated one from the Materials Project"}, "ground_state": {"method": "r²SCAN", "program": "dft", "energy_above_hull_meV_per_atom": 0, "magnetic_order": "none"}, "notes_on_the_results": {"notes": ["In the vibration at 879 cm⁻¹, with the largest move of an atom taken as 0.1 Å, the first-order changes of length include +0.01 to +0.11 Å for Mo–O (1.78 to 1.88 Å long, and changing most at 1.78) and −0.07 to −0.03 Å for Zn–O (2.01 to 2.25 Å long, and changing most at 2.25).", "With a least direct gap of only 2.56 eV in r²SCAN, the Raman strengths are rough, and in our test a gap of 1.2 eV gave ZnO the wrong strongest line. They grow fast as a gap narrows, so any error in the gap shows in them, and a laser of 2.33 eV that is near the real gap, or above it, gives other strengths, by resonance.", "A separate calculation of its harmonic spectrum, by frozen waves, found no imaginary mode at its own wavevectors."]}, "run_times": {"this_property": ["r²SCAN DFPT Γ-point phonons, permittivity and Born charges with their ground state (12 atoms, 108 k-points, further k-points of its own for the field's response): 21 s on 16 vCPUs (AMD EPYC).", "r²SCAN DFPT Raman tensors and χ⁽²⁾ with their ground state (12 atoms, 100 k-points, further k-points of its own for the field's response): 46 s on 16 vCPUs (AMD EPYC).", "Together these used 18 vCPU-minutes."]}}